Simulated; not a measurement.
{"formula": "LaAgGa", "space_group": "C2/m", "property": "Bader charges", "method": {"name": "r²SCAN, with Bader's analysis of the density", "program": "our DFT code", "known_error": "In our tests on over 100 crystals, our DFT code's and VASP's mean charges of an element differed by 0.01 e in the median, and by about 0.3 e at most, in perchlorates, where our DFT code's match a calculation with all the electrons."}, "notes": ["A Bader charge is not an oxidation state: in a salt it's usually smaller, and in an alloy it also counts how the atoms share the space.", "Our own script averages the atoms' charges, and gives any maximum of the density on a bond between two like atoms of a non-metal or metalloid to those atoms.", "Electrons between the atoms, as in an electride, count as an atom's unless the density has a maximum there."], "caution": "The crystal's structure or ground state is in some doubt; see the notes after the results.", "structure": {"cell": {"a": 10.749, "b": 4.712, "c": 7.751, "beta": 133}, "sites": [["La", "4i", 0.0274, 0, 0.2874], ["Ag", "4i", 0.3239, 0, 0.2799], ["Ga", "4i", 0.3436, 0, 0.886]], "relaxed_in": "r²SCAN", "starting_structure": "a calculated one from the Alexandria database"}, "values": {"mean_charges_e": {"La": 1.47, "Ag": -0.82, "Ga": -0.64}, "mean_basin_volumes_Å3": {"La": 23.7, "Ag": 24.9, "Ga": 23.2}}, "ground_state": {"method": "r²SCAN", "program": "our DFT code", "energy_above_hull_meV_per_atom": 31, "magnetic_order": "none"}, "notes_on_the_results": {"notes": ["The remaining notes are on the crystal's structure and ground state.", "The crystal lies 31 meV per atom above another structure of this formula, one built by analogy with a form of CeAgGa, in space group Imm2."]}, "run_times": {"this_property": ["Our DFT code, r²SCAN single point with Bader charges (6 atoms, 672 k-points): 60 s on 4 vCPUs (Intel Xeon)."]}}